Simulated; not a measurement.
{"formula": "Zn3Ni4Sb2O12", "space_group": "C2/c", "property": "band gap", "method": {"name": "HSE06, without phonons or spin–orbit coupling, but for the values that name the coupling", "program": "dft", "known_error": "In our tests on 44 magnetic insulators of 3d metals, HSE06 missed the measured gap, mostly an edge of absorption, by 0.7 eV on average, and was usually too wide."}, "notes": ["That is with the moments along c, and is only an estimate, since a magnet's band edges may be other states in the two methods.", "The remaining notes are on the crystal's structure and ground state.", "r²SCAN+U can choose the wrong magnetic order, or give one to a crystal that really has none."], "structure": {"cell": {"a": 8.542, "b": 8.547, "c": 13.334, "beta": 107.25}, "sites": [["Zn", "4e", 0, 0.8615, 0.25], ["Zn", "8f", 0.1568, 0.3587, 0.5759], ["Ni", "4a", 0, 0, 0], ["Ni", "4c", 0.25, 0.25, 0], ["Ni", "8f", 0.08, 0.2428, 0.1631], ["Sb", "8f", 0.1734, 0.4946, 0.3368], ["O", "8f", 0.0175, 0.2342, 0.0072], ["O", "8f", 0.0737, 0.4929, 0.1752], ["O", "8f", 0.0981, 0.0011, 0.1672], ["O", "8f", 0.1575, 0.2643, 0.328], ["O", "8f", 0.1762, 0.2743, 0.8362], ["O", "8f", 0.2471, 0.4975, 0.9909]], "relaxed_in": "r²SCAN+U (U = 2.4 eV on Ni)", "starting_structure": "a calculated one from the Materials Project"}, "values": {"band_gap_eV": 2.1, "gap_type": "direct", "valence_top_at": "Γ", "conduction_bottom_at": "Γ", "least_direct_gap_eV": 2.1, "band_gap_with_spin_orbit_eV": 2.1, "sizes_of_the_largest_moments_within_atomic_spheres_μB": {"Ni": 1.7, "O": 0.14}}, "ground_state": {"method": "r²SCAN+U", "program": "dft", "energy_above_hull_meV_per_atom": 0, "band_gap_eV": 1.07, "band_gap_with_spin_orbit_eV": 1.07, "magnetic_order": "antiferromagnetic"}, "notes_on_the_results": {"notes": ["Spin–orbit coupling doesn't change the gap in r²SCAN+U on this structure, and so is taken not to change HSE06's."]}, "run_times": {"this_property": ["HSE06 single point with band energies (42 atoms, 18 k-points, bands at 4 k-points, spin-polarised): 72 s on 32 vCPUs (AMD EPYC)."]}}